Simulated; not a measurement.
{"formula": "Co2Ni3Rh2", "space_group": "C2/m", "property": "orbital make-up of the electronic states", "method": {"name": "r²SCAN, with Löwdin's projections of the states", "program": "our DFT code", "known_error": "In our tests on 61 crystals, our DFT code and VASP agreed within 0.05 eV on a centre and 1 point on a share nine times in ten, but another choice of orbitals often changes a share by 10 to 60% of itself, and typically moves a centre by 0.1 eV, or by 0.3 for an early metal's d and 0.7 for a metal's p."}, "notes": ["Our DFT code projects the states on free atoms' orbitals, made orthogonal by Löwdin's method, and our own script averages over energy, so counts and shares are approximate.", "A shell's centre is the mean energy of the middle 80% of its filled states, over all its element's atoms, and its marks are the means around their 10% and 90% points. Its count includes its share of the bonds, so a formally empty shell has one too.", "Energies are from the Fermi level, and states are counted down to −12 eV. A shell may have gaps between its marks, so its centre is a mean and needn't be a level. Weight in a distant band can pull a mark far out, and the centre too.", "Densities of states are of both spins, and are converged to about 5%, except beside narrow peaks and in dips. Those at the Fermi level are averaged over about 0.1 eV, so beside a steep edge they take in its tail.", "The rest of the states lies in shells that aren't named, such as most elements' outer s, or in no orbital, as between the atoms. Most metals' empty p shells aren't projected on, so their neighbours' counts and shares take in part of that weight.", "The remaining notes are on the crystal's structure and ground state.", "r²SCAN puts the magnetic metals Cr, Fe and Co too low in energy beside many of their compounds, so one that has been made can seem unstable, most of all where that element is among its competing phases.", "r²SCAN can give a metal moments that are too large, or that the real one lacks, and can choose the wrong order."], "caution": "The crystal's structure or ground state is in some doubt; see the notes after the results.", "values": {"filled_shells": {"Co 3d": {"electrons_per_atom": 7.6, "centre_eV": -2.96, "lower_mark_eV": -5.0, "upper_mark_eV": -0.8}, "Ni 3d": {"electrons_per_atom": 8.8, "centre_eV": -2.32, "lower_mark_eV": -4.3, "upper_mark_eV": -0.8}, "Rh 4d": {"electrons_per_atom": 8.3, "centre_eV": -3.11, "lower_mark_eV": -5.5, "upper_mark_eV": -0.7}}, "states_at_the_fermi_level_per_eV_per_atom": 1.0, "mean_states_per_eV_per_atom_in_ranges_from_the_fermi_level": {"−1.5 to 0 eV": 1.48, "−0.3 to 0 eV": 1.03, "0 to 0.3 eV": 0.99, "0 to 1.5 eV": 0.93}, "shares_at_the_fermi_level_percent": {"Ni 3d": 42, "Co 3d": 30, "Rh 4d": 20, "the rest": 7}, "states_at_the_fermi_level_per_eV_per_atom_of_its_element": {"Co 3d": 1.05, "Ni 3d": 0.98, "Rh 4d": 0.71}}, "structure": {"cell": {"a": 8.1, "b": 3.63, "c": 5.651, "beta": 97.83}, "sites": [["Co", "4i", 0.4289, 0, 0.2802], ["Ni", "2a", 0, 0, 0], ["Ni", "4i", 0.2873, 0, 0.8703], ["Rh", "4i", 0.1412, 0, 0.4192]], "relaxed_in": "r²SCAN", "starting_structure": "a calculated one from the Alexandria database"}, "ground_state": {"method": "r²SCAN", "program": "our DFT code", "energy_above_hull_meV_per_atom": 45, "magnetic_order": "ferromagnetic"}, "notes_on_the_results": {"notes": ["Within 1.5 eV of the Fermi level the density of states, per eV and atom and averaged over about 0.1 eV, is highest (2.20) at the lower end of that range. Within 1.5 eV of the Fermi level it is lowest (0.33) at the upper end of that range.", "The remaining notes are on the crystal's structure and ground state.", "The ground state leaves out spin–orbit coupling, which is strong on Rh, and can change or remove the moments, and with them the order and any gap."]}, "run_times": {"this_property": ["Our DFT code, r²SCAN single point with density of states (7 atoms, 847 k-points, 4,800-point k-mesh for the density of states, spin-polarised): 1.8 min on 16 vCPUs (AMD EPYC)."]}}